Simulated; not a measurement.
{"series": "surface segregation, as the top layers change (dopant: Ga; crystal: Si; face: (001)-2×1; cover: none)", "what_changes": "the top layers", "about": "These values are gathered from the members' own records, and the series may have further members that aren't given here. A pair of members is compared in the methods that have both. The methods disagree on it if two put it in opposite orders, each by more than any stated margin, and it's otherwise too close to tell if one is within that margin. Signs are counted likewise. A percentage is null where the mean size is within the margin. Agreement between methods doesn't show that they're right.", "quantities": [{"quantity": "the segregation energy from a deep layer to the lowest site in the outermost layer of the atoms that it replaces, with any cover left in place, in eV", "methods_and_checks": ["Plane-wave PAW DFT on slabs in the DFT code, with no zero-point terms. The structures were relaxed with r²SCAN+rVV10, and any other method is a single point on those. This sort of step missed our check against measurements. Against 6 measured segregation enthalpies on Si(001) and Ge(001), r²SCAN+rVV10 was off by 0.29 eV on average (53% of their mean size), and too low in 4. On the same structures the error was 0.30 eV (53%) in HSE06-D3(BJ), 0.26 eV (47%) in rev-vdW-DF2, 0.28 eV (51%) in RPBE. Of 9 differences over 0.3 eV between those cases, r²SCAN+rVV10 had the right sign in 8, and was off by 0.39 eV (72%) on average. The references are all one laboratory's, from growth that may not have reached equilibrium, and no compound was checked. RPBE has no dispersion term, so can put a state that dispersion binds, as it does a large adsorbed molecule, far too high. The methods' agreement is therefore also counted without it. "], "members": [{"member": "the crystal's own", "note": "Its own record lists a doubt. On a finer k-mesh, r²SCAN+rVV10 gives -1.21 eV. The program warned of one of its states in HSE06-D3(BJ).", "r²SCAN+rVV10": -1.23, "HSE06-D3(BJ)": -1.4, "rev-vdW-DF2": -1.05, "RPBE": -1.1}, {"member": "with its top layer of As, where the dopant replaces only Si, whose outermost layer is the buried second one", "note": "Its own record lists a doubt. The program warned of one of its states in HSE06-D3(BJ).", "r²SCAN+rVV10": -0.46, "HSE06-D3(BJ)": -0.63, "rev-vdW-DF2": -0.38, "RPBE": -0.39}, {"member": "with its top layer of Ge, where the dopant replaces only Si, whose outermost layer is the buried second one", "note": "Its own record lists a doubt. The program warned of one of its states in HSE06-D3(BJ).", "r²SCAN+rVV10": -0.45, "HSE06-D3(BJ)": -0.62, "rev-vdW-DF2": -0.32, "RPBE": -0.31}, {"member": "with its top layer of Sb, where the dopant replaces only Si, whose outermost layer is the buried second one", "note": "Its own record lists a doubt. The program warned of one of its states in HSE06-D3(BJ).", "r²SCAN+rVV10": -0.34, "HSE06-D3(BJ)": -0.43, "rev-vdW-DF2": -0.37, "RPBE": -0.46}, {"member": "with its top two layers of Ge, where the dopant replaces only Si, whose outermost layer is the buried third one", "note": "Its own record lists a doubt. The program warned of one of its states in HSE06-D3(BJ).", "r²SCAN+rVV10": -0.46, "HSE06-D3(BJ)": -0.5, "rev-vdW-DF2": -0.56, "RPBE": -0.65}], "agreement": {"margin": 0.03, "all methods but RPBE": {"on_each_member's_sign": {"agree": 5, "disagree": 0}, "on_each_pair's_order": {"agree": 5, "disagree": 3, "too_close_to_tell": 2}}, "all methods": {"on_each_member's_sign": {"agree": 5, "disagree": 0}, "on_each_pair's_order": {"agree": 5, "disagree": 4, "too_close_to_tell": 1}}, "HSE06-D3(BJ) against r²SCAN+rVV10": {"on_each_member's_sign": {"agree": 5, "disagree": 0}, "on_each_pair's_order": {"agree": 7, "disagree": 0, "too_close_to_tell": 3}, "mean_difference": -0.128, "mean_absolute_difference_as_percent_of_the_mean_size": 21.8, "mean_absolute_difference_in_changes_between_members_as_percent_of_their_mean_size": 19.0}, "rev-vdW-DF2 against r²SCAN+rVV10": {"on_each_member's_sign": {"agree": 5, "disagree": 0}, "on_each_pair's_order": {"agree": 5, "disagree": 1, "too_close_to_tell": 4}, "mean_difference": 0.052, "mean_absolute_difference_as_percent_of_the_mean_size": 17.7, "mean_absolute_difference_in_changes_between_members_as_percent_of_their_mean_size": 40.2}, "RPBE against r²SCAN+rVV10": {"on_each_member's_sign": {"agree": 5, "disagree": 0}, "on_each_pair's_order": {"agree": 5, "disagree": 2, "too_close_to_tell": 3}, "mean_difference": 0.006, "mean_absolute_difference_as_percent_of_the_mean_size": 22.1, "mean_absolute_difference_in_changes_between_members_as_percent_of_their_mean_size": 50.8}}}, {"quantity": "the segregation energy from a deep layer to the lowest site in the second outermost layer of the atoms that it replaces, with any cover left in place, in eV", "methods_and_checks": ["Plane-wave PAW DFT on slabs in the DFT code, with no zero-point terms. The structures were relaxed with r²SCAN+rVV10, and any other method is a single point on those. This sort of step missed our check against measurements. Against 6 measured segregation enthalpies on Si(001) and Ge(001), r²SCAN+rVV10 was off by 0.29 eV on average (53% of their mean size), and too low in 4. On the same structures the error was 0.30 eV (53%) in HSE06-D3(BJ), 0.26 eV (47%) in rev-vdW-DF2, 0.28 eV (51%) in RPBE. Of 9 differences over 0.3 eV between those cases, r²SCAN+rVV10 had the right sign in 8, and was off by 0.39 eV (72%) on average. The references are all one laboratory's, from growth that may not have reached equilibrium, and no compound was checked. RPBE has no dispersion term, so can put a state that dispersion binds, as it does a large adsorbed molecule, far too high. The methods' agreement is therefore also counted without it. "], "members": [{"member": "the crystal's own", "note": "Its own record lists a doubt. On a finer k-mesh, r²SCAN+rVV10 gives -0.6 eV. The program warned of one of its states in HSE06-D3(BJ).", "r²SCAN+rVV10": -0.63, "HSE06-D3(BJ)": -0.8, "rev-vdW-DF2": -0.5, "RPBE": -0.49}, {"member": "with its top layer of As, where the dopant replaces only Si, whose outermost layer is the buried second one", "note": "Its own record lists a doubt. The program warned of one of its states in HSE06-D3(BJ).", "r²SCAN+rVV10": -0.24, "HSE06-D3(BJ)": -0.26, "rev-vdW-DF2": -0.21, "RPBE": -0.22}, {"member": "with its top layer of Ge, where the dopant replaces only Si, whose outermost layer is the buried second one", "note": "Its own record lists a doubt. The program warned of one of its states in HSE06-D3(BJ).", "r²SCAN+rVV10": -0.46, "HSE06-D3(BJ)": -0.57, "rev-vdW-DF2": -0.31, "RPBE": -0.31}, {"member": "with its top layer of Sb, where the dopant replaces only Si, whose outermost layer is the buried second one", "note": "Its own record lists a doubt. The program warned of one of its states in HSE06-D3(BJ).", "r²SCAN+rVV10": -0.22, "HSE06-D3(BJ)": -0.24, "rev-vdW-DF2": -0.24, "RPBE": -0.3}, {"member": "with its top two layers of Ge, where the dopant replaces only Si, whose outermost layer is the buried third one", "note": "Its own record lists a doubt. The program warned of one of its states in HSE06-D3(BJ).", "r²SCAN+rVV10": -0.27, "HSE06-D3(BJ)": -0.31, "rev-vdW-DF2": -0.35, "RPBE": -0.43}], "agreement": {"margin": 0.03, "all methods but RPBE": {"on_each_member's_sign": {"agree": 5, "disagree": 0}, "on_each_pair's_order": {"agree": 7, "disagree": 1, "too_close_to_tell": 2}}, "all methods": {"on_each_member's_sign": {"agree": 5, "disagree": 0}, "on_each_pair's_order": {"agree": 6, "disagree": 1, "too_close_to_tell": 3}}, "HSE06-D3(BJ) against r²SCAN+rVV10": {"on_each_member's_sign": {"agree": 5, "disagree": 0}, "on_each_pair's_order": {"agree": 8, "disagree": 0, "too_close_to_tell": 2}, "mean_difference": -0.072, "mean_absolute_difference_as_percent_of_the_mean_size": 19.8, "mean_absolute_difference_in_changes_between_members_as_percent_of_their_mean_size": 37.5}, "rev-vdW-DF2 against r²SCAN+rVV10": {"on_each_member's_sign": {"agree": 5, "disagree": 0}, "on_each_pair's_order": {"agree": 7, "disagree": 1, "too_close_to_tell": 2}, "mean_difference": 0.042, "mean_absolute_difference_as_percent_of_the_mean_size": 22.5, "mean_absolute_difference_in_changes_between_members_as_percent_of_their_mean_size": 58.7}, "RPBE against r²SCAN+rVV10": {"on_each_member's_sign": {"agree": 5, "disagree": 0}, "on_each_pair's_order": {"agree": 6, "disagree": 1, "too_close_to_tell": 3}, "mean_difference": 0.014, "mean_absolute_difference_as_percent_of_the_mean_size": 30.2, "mean_absolute_difference_in_changes_between_members_as_percent_of_their_mean_size": 80.8}}}]}